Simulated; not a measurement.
{"formula": "Cs2TlPaS4", "space_group": "P2/m", "property": "spin–orbit splittings at the band edges", "method": {"name": "r²SCAN with spin–orbit coupling", "program": "dft", "known_error": "In our tests on 11 semiconductors with no atom heavier than tellurium, r²SCAN's split-off energies were typically 5% under the measured ones (in Carrier and Wei, arXiv:cond-mat/0403409), while its gaps are usually too narrow, and its spin splittings have had only one test against measurement (Sakano et al., arXiv:1205.3005)."}, "notes": ["The bands, and so the gap, were made self-consistent with spin–orbit coupling, with no atom moved.", "The crystal has an inversion, which with time reversal keeps every level twofold, so no band's spins are split.", "Coordinates of k are in the reciprocal axes of the conventional cell.", "The remaining notes are on the crystal's structure and ground state.", "Few compounds of Pa have been made, so a missing competing phase is likelier than usual.", "The gap in r²SCAN+rVV10 is typically 20 to 30% too narrow, by our tests.", "With spin–orbit coupling a gap in r²SCAN+rVV10 is usually too narrow, so it needn't be nearer the real one than the gap without."], "structure": {"cell": {"a": 7.76, "b": 4.198, "c": 8.2, "beta": 106.99}, "sites": [["Cs", "1a", 0, 0, 0], ["Cs", "1e", 0.5, 0.5, 0], ["Tl", "1f", 0, 0.5, 0.5], ["Pa", "1g", 0.5, 0, 0.5], ["S", "2m", 0.2879, 0, 0.686], ["S", "2n", 0.3064, 0.5, 0.3179]], "relaxed_in": "r²SCAN+rVV10", "starting_structure": "a calculated one from the Alexandria database"}, "values": {"r²SCAN_gap_without_the_coupling_eV": 1.29, "r²SCAN_gap_with_the_coupling_eV": 1.02, "valence_top_at": "zone-boundary point k = (0.5, 0, 0)", "conduction_bottom_at": "zone-boundary point k = (0.5, 0.5, 0)", "valence_spin_splitting_meV": 0, "valence_spin_splitting_coefficient_α_eV_Å": 0, "conduction_spin_splitting_meV": 0, "conduction_spin_splitting_coefficient_α_eV_Å": 0}, "ground_state": {"method": "r²SCAN+rVV10", "program": "dft", "energy_above_hull_meV_per_atom": 11, "magnetic_order": "none"}, "notes_on_the_results": {"notes": ["Without the coupling, neither edge is a threefold level that lies clear of the other bands, so no split-off energy is given."]}, "run_times": {"this_property": ["r²SCAN single point, 2 runs (8 atoms): 8 s (36 k-points) and 20 s (150 k-points) on 4 vCPUs (Intel Xeon).", "r²SCAN single point with band energies, 3 runs (8 atoms, 36 k-points): from 9 s (bands at 11 k-points) to 16 s (bands at 98 k-points) on 4 vCPUs (Intel Xeon), summing to 37 s.", "r²SCAN+SOC single point with band energies (8 atoms, 36 k-points, with a search for the band edges over many further k-points): 6 s on 16 vCPUs (Intel Xeon).", "Together these used 5.9 vCPU-minutes."]}}